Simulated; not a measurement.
{"formula": "Cs3GaTe3", "space_group": "C2/m", "property": "electric field gradients and quadrupole couplings", "method": {"name": "r²SCAN+rVV10", "program": "dft", "known_error": "In our tests on 74 crystals, 83 quadrupole couplings of various elements lay typically 10% from the measured ones, and within 25% four times in five, though small ones can be far off."}, "notes": ["The gradients are for atoms at rest. Vzz is the tensor's principal value of largest size. A coupling is the size of eQVzz/h, for the isotope's tabulated quadrupole moment Q (Stone, IAEA, INDC(NDS)-0833, 2021). A site's number counts its element's sites in the structure's order.", "Spin–orbit coupling is left out, which can move the gradients at and beside Te. In our tests it moved some heavy elements' by next to nothing, and Bi's in Bi₂Se₃ by over half.", "The remaining notes are on the crystal's structure and ground state.", "The gap in r²SCAN+rVV10 is typically 20 to 30% too narrow, by our tests."], "values": {"sites": {"Cs1": {"Vzz_1e21_V_per_m2": -5.4, "asymmetry": 0.62, "isotope": "133Cs", "quadrupole_coupling_size_MHz": 0.448, "highest_NQR_line_MHz": 0.092}, "Cs2": {"Vzz_1e21_V_per_m2": 6.24, "asymmetry": 0.69, "isotope": "133Cs", "quadrupole_coupling_size_MHz": 0.518, "highest_NQR_line_MHz": 0.105}, "Cs3": {"Vzz_1e21_V_per_m2": -3.17, "asymmetry": 0.65, "isotope": "133Cs", "quadrupole_coupling_size_MHz": 0.263, "highest_NQR_line_MHz": 0.054}, "Ga": {"Vzz_1e21_V_per_m2": 4.84, "asymmetry": 0.66, "Vzz_axis": "at 89° to its shortest bond (to Te)", "isotope": "69Ga", "quadrupole_coupling_size_MHz": 20.0, "highest_NQR_line_MHz": 10.7}, "Te1": {"Vzz_1e21_V_per_m2": -32.5, "asymmetry": 0.73}, "Te2": {"Vzz_1e21_V_per_m2": 39.6, "asymmetry": 0.16}}}, "structure": {"cell": {"a": 10.095, "b": 14.409, "c": 9.101, "beta": 103.57}, "sites": [["Cs", "4g", 0, 0.1681, 0], ["Cs", "4h", 0, 0.2552, 0.5], ["Cs", "4i", 0.3908, 0, 0.1488], ["Ga", "4i", 0.1608, 0, 0.656], ["Te", "4i", 0.1089, 0, 0.3504], ["Te", "8j", 0.2137, 0.3527, 0.2187]], "relaxed_in": "r²SCAN+rVV10", "starting_structure": "a calculated one, made by putting other elements into a structure from the Materials Project or the Crystallography Open Database and relaxing it with the learned potential PET-OMat"}, "ground_state": {"method": "r²SCAN+rVV10", "program": "dft", "energy_above_hull_meV_per_atom": 15, "magnetic_order": "none"}, "notes_on_the_results": {"notes": ["By Löwdin's projections, Ga's p orbital along the axis of Vzz holds 0.61 electrons, and the two across it 0.65 each on average. These counts move charge from anions to cations, so they compare only between sites with like neighbours, and to about 0.03 electron. In our tests an imbalance of under 0.2 electron followed the gradient poorly.", "The remaining notes are on the crystal's structure and ground state.", "The crystal lies 15 meV per atom above another structure of this formula, one built by analogy with a form of Cs₃AlTe₃, in space group P2_1/c."]}, "run_times": {"this_property": ["r²SCAN+rVV10 single point with electric field gradients (14 atoms, 64 k-points): 22 s on 16 vCPUs (Intel Xeon).", "r²SCAN+rVV10 single point (14 atoms, 64 k-points): 37 s on 16 vCPUs (Intel Xeon).", "Together these used 16 vCPU-minutes."]}}